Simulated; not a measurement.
{"formula": "Co2MnSi", "space_group": "Fm-3m", "property": "relaxed structure and ground state", "method": {"name": "r²SCAN", "program": "dft", "in_general": "The crystal is relaxed with density functional theory in a plane-wave PAW code, using r²SCAN, a meta-GGA functional, with spin. DFT starts from a learned potential's guess (PET-MAD or PET-OMat) where that lies near the starting structure, and from the starting structure too where the guess goes far. A few collinear magnetic orders are tried wherever a moment survives, and the relaxation keeps the starting symmetry unless such an order lowers it. All this is at 0 K, for perfectly ordered crystals, without zero-point energy, spin–orbit coupling, a Hubbard U or long-range dispersion forces.", "caveats": ["r²SCAN puts the magnetic metals Cr, Fe and Co too low in energy beside many of their compounds, so one that has been made can seem unstable, most of all where that element is among its competing phases. In our tests, the formation energies of CoSb, Co₂P, Zr₂Co, HfCo₂, FeGe, FeSi and Cr₃Si lay about 0.1 to 0.2 eV per atom above measured ones, but those of Pt's alloys with Cr or Fe (CrPt₃, FePt, FePt₃ and Fe₃Pt) lay about as far below."]}, "notes": ["r²SCAN puts the magnetic metals Cr, Fe and Co too low in energy beside many of their compounds, so one that has been made can seem unstable, most of all where that element is among its competing phases. In our tests, the formation energies of CoSb, Co₂P, Zr₂Co, HfCo₂, FeGe, FeSi and Cr₃Si lay about 0.1 to 0.2 eV per atom above measured ones, but those of Pt's alloys with Cr or Fe (CrPt₃, FePt, FePt₃ and Fe₃Pt) lay about as far below."], "structure": {"cell": {"a": 5.584}, "sites": [["Co", "8c", 0.25, 0.25, 0.25], ["Mn", "4a", 0, 0, 0], ["Si", "4b", 0.5, 0.5, 0.5]], "relaxed_in": "r²SCAN", "starting_structure": "a calculated one from the Materials Project", "before_relaxation": {"space_group": "Fm-3m", "cell": {"a": 5.585}, "sites": [["Co", "8c", 0.25, 0.25, 0.25], ["Mn", "4a", 0, 0, 0], ["Si", "4b", 0.5, 0.5, 0.5]]}}, "values": {"volume_Å3_per_atom": 10.88, "density_g_per_cm3": 7.66, "formation_energy_eV_per_atom": -0.49, "cohesive_energy_eV_per_atom": 4.83, "band_gap_eV": 0.0, "magnetic_order": "ferromagnetic", "net_spin_moment_μB_per_formula_unit": 5.0, "largest_atomic_spin_moment_μB": 3.08}, "notes_on_the_results": {"notes": ["Relaxed Co₂MnSi: space group Fm-3m, 4 atoms in the primitive cell, 10.88 Å³ per atom, 7.66 g/cm³", "Neighbours: Co has 4 Mn at 2.42 Å, 4 Si at 2.42 Å and 6 Co at 2.79 Å. Mn has 8 Co at 2.42 Å and 6 Si at 2.79 Å. Si has 8 Co at 2.42 Å and 6 Mn at 2.79 Å. The shortest Mn–Mn distance is 3.95 Å and Si–Si 3.95 Å.", "Formation energy: −0.490 eV per atom, from ferromagnetic fcc Co (space group Fm-3m, lower in r²SCAN than its usual form), antiferromagnetic δ-Mn (space group Im-3m, lower in r²SCAN than its usual form) and Si (space group Fd-3m).", "Cohesive energy: 4.83 eV per atom, from free atoms. The elements' own are Co 4.73, Mn 3.23, Si 4.67. The calculated values leave out spin–orbit coupling.", "Magnetism: ferromagnetic, with a net moment of 5.00 μB per formula unit (μ₀M = 1.339 T). The moments within atomic spheres, whose radii are about 0.4 of each atom's shortest bond and so grow with it, are Co 1.08, Mn 3.08, Si −0.07 μB.", "This is the lowest state found from eight collinear starts. On the structure relaxed from parallel spins, rougher runs with fewer k-points give the states these energies in meV per Co or Mn atom, by the share of pairs that are opposed: parallel, 0; 1/4 of Co–Mn at 2.42 Å and 1/3 of Co–Co at 2.79 Å, +152; 1/4 of Co–Mn at 2.42 Å and half of Co–Co at 2.79 Å, +192. With each relaxed and with the full k-points, the best other state of short period lies 182 meV per Co or Mn atom higher. An order that turns over less often, as with two layers up and two down, or unevenly, as with one spin in four, lies closer to parallel spins, at +152 meV per Co or Mn atom in the rougher runs, but isn't counted as the best other state. The list leaves out further states, from +219 up.", "Band gap (r²SCAN): none, so it is a metal. The density of states at the Fermi level, averaged over about 0.1 eV, is 0.28 per eV per atom. Its spin polarisation is 100%, in favour of the majority spin. It is a half-metal: the minority spin has a gap of 1.65 eV, with the Fermi level 0.22 eV above the gap's lower edge."]}, "run_times": {"this_calculation": ["r²SCAN single point, 7 runs (spin-polarised): from 3 s (4 atoms, 6×6×6 k-mesh) to 57 s (16 atoms, 256 k-points, light settings) on 4 vCPUs, summing to 1.7 min.", "r²SCAN single point (8 atoms, 1,323 k-points, spin-polarised): 3 s on one H100 GPU.", "r²SCAN single point (8 atoms, 1,323 k-points, spin-polarised): 7 s on 16 vCPUs (AMD EPYC).", "r²SCAN relaxation, 3 runs (spin-polarised): from 8 s (4 atoms, 1,024 k-points, 5 steps) to 31 s (8 atoms, 490 k-points, 11 steps) on 4 vCPUs, summing to 52 s.", "r²SCAN relaxation, 2 runs (spin-polarised): 6 s (4 atoms, 17×17×17 k-mesh, 4 steps) and 6 s (8 atoms, 500 k-points, 6 steps) on 16 vCPUs (AMD EPYC).", "r²SCAN single point, 3 runs (spin-polarised, light settings): from 11 s (4 atoms, 9×9×9 k-mesh) to 76 s (8 atoms, 512 k-points) on 4 vCPUs, summing to 2.1 min.", "r²SCAN single point with band energies, 2 runs (4 atoms, 17×17×17 k-mesh, spin-polarised): 7 s (bands at 12 k-points) and 10 s (bands at 177 k-points) on 4 vCPUs (AMD EPYC 9R45).", "Together these used 25 vCPU-minutes and 3 s of an H100."]}}